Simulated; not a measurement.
{"compound": "Y2(OtBu)2(C5H5)4", "formula": "C28H38O2Y2", "g_per_mol": 584.4, "ligands_with_charges_guessed_from_their_bond_lengths": {"OtBu": "CC(C)(C)[O-], bound by 1 O to 2 metal atoms in the start", "C5H5": "c1cc[cH-]c1, bound by 5 C in the start"}, "crystal": "This packing is hypothetical. The start is the measured structure of Er2(OtBu)2(C5H5)4 (at 200 K, Pagano and Schnick, 2008, doi:10.1107/S1600536808004248; COD 2217836), with its Er replaced by Y. A real crystal of the compound, if there is one, may pack or join in another way, which would probably make it less volatile. As it's used here, it's in P2_1/c and is made of molecules, with 2 C28H38O2Y2 in a primitive cell.", "method": "Plane-wave PAW DFT in VASP 6.6.1, at 520 eV, without spin–orbit coupling. rev-vdW-DF2 relaxed the crystal, with its cell and in its starting symmetry unless a mode at Γ proved clearly unstable, and the free molecule. r²SCAN-D4, r²SCAN+rVV10 and, in all but the dearest crystals, PBE0-D4 are single points on those structures. The compound is taken to stay this crystal and to evaporate whole: melting, other crystal forms, the loss of a ligand and decomposition weren't calculated, so a value doesn't show that it can be sublimed. Each molecule is in a cube that keeps it over 9 Å from its images, with a dipole correction. The crystal's k-mesh is 2×2×1 for its energies, in a primitive cell of 8.3×9.9×15.7 Å, and repeats over at least 10.5 Å for its relaxation. PBE0's exact exchange is cut off at 7 Å in both phases. No other size of molecule was tried in the vapour. Every method shares rev-vdW-DF2's harmonic vibrations. The crystal has no thermal expansion or disorder, which overstates the entropy of sublimation and the pressure. The gas is ideal, with one conformer and any mirror image. Above its melting point the real pressure is the liquid's, which is lower. The vibrations come from finite differences, of 0.007 Å in the gas and 0.007 Å in the crystal, in a cell of 280 atoms at one k-point, with Phonopy and no dipole–dipole correction. Imaginary modes count as real, and none as under 8 cm⁻¹. By our own approximation, each group that can turn has a weak further spring, so that its entropy tends to a free rotor's and doesn't grow without limit.", "known_errors": ["In a check against measurements, rev-vdW-DF2 met our marks for enthalpies and temperatures, but missed our mark for changes between like compounds. They're mostly halides, carbonyls, cyclopentadienyls and β-diketonates, with no amide or alkoxide. Some vibrations, single points and gases' shapes were redone after its first scores.", "On 69 measured crystals the enthalpy's mean error was 13% in rev-vdW-DF2, 13% in r²SCAN-D4, 19% in r²SCAN+rVV10 and 11% in PBE0-D4, with biases of +8%, +3%, +17% and +3%. Part of that is the measurements', as two of one compound differ by 13% on average, in the 39 that have several. In rev-vdW-DF2 the change between 92 like pairs was off by 14 kJ/mol (81% of its mean size), with the right sign in 40 of the 53 changes of 10 kJ/mol or more.", "On 29, the kelvins at which a measured pressure is reached were off by 8%, 12%, 8% and 12%, in that order of methods, and the pressures by a mean 1.0, 1.6, 1.0 and 1.7 powers of ten. For the 16 metal-organics, hypothetical packings included, log10 of the calculated pressure over the measured one averaged +1.2, +1.9, +0.1 and +2.4, and 9 M(acac)3's entropies of sublimation were 12 to 20% too high, which r²SCAN+rVV10's high enthalpies offset.", "Hypothetical packings were off by 24% in 25 enthalpies and 15% in 6 temperatures, in rev-vdW-DF2. The worst temperature, ZrBr4's, was off by -44%.", "A second DFT program, our DFT code, repeated 44 early crystals' static energies on the same structures. It differed by a mean 1.5% in r²SCAN+rVV10, but was always lower in rev-vdW-DF2: by 4 to 7% for compounds with carbon, and by up to 18% for halides.", "In small crystals, 680 eV (six tested) or finer grids (five) moved the static energies by 0.6% at most. Another 3 Å on the least vacuum and the mesh's least repeat (eleven) moved them by up to 0.3%, or 2% in SbI3. A larger cell for the vibrations moved six crystals' entropies by up to 1.6%, and their lowest optical modes by up to 7%, but in 39 whose first cell had forces of over 0.04 eV/Å it moved the entropy by up to 6%, and in 17 of those a low mode by 10 to 58%. ", "For a random 30 early molecules of over 35 atoms, a longer search of the gas's shapes, from another seed, gained at most 0.6 kJ/mol (0.3% of the static energy). "], "spin": {"net_unpaired_electrons": "0", "about": "No other spin of the crystal's own molecule was calculated. The monomer's spin was chosen separately."}, "sublimation": [{"change": "Y2(OtBu)2(C5H5)4, crystal → Y2(OtBu)2(C5H5)4, gas", "static_energy_kJ_per_mol": {"rev-vdW-DF2": 172.3, "r²SCAN-D4": 148.6, "r²SCAN+rVV10": 177.4, "PBE0-D4": 141.6, "range": "35.8 kJ/mol, 22% of their mean size"}, "enthalpy_at_298_K_kJ_per_mol": {"rev-vdW-DF2": 168.2, "r²SCAN-D4": 144.6, "r²SCAN+rVV10": 173.3, "PBE0-D4": 137.5, "range": "35.8 kJ/mol, 23% of their mean size"}, "entropy_at_298_K_and_1_bar_J_per_mol_K": 230, "zero_point_change_kJ_per_mol": -2.3}, {"change": "1/2 Y2(OtBu)2(C5H5)4, crystal → YC14H19O (the monomer), gas", "static_energy_kJ_per_mol": {"rev-vdW-DF2": 182.2, "r²SCAN-D4": 172.4, "r²SCAN+rVV10": 192.6, "PBE0-D4": 167.0, "range": "25.6 kJ/mol, 14% of their mean size"}, "enthalpy_at_298_K_kJ_per_mol": {"rev-vdW-DF2": 173.2, "r²SCAN-D4": 163.4, "r²SCAN+rVV10": 183.6, "PBE0-D4": 158.0, "range": "25.6 kJ/mol, 15% of their mean size"}, "entropy_at_298_K_and_1_bar_J_per_mol_K": 274, "zero_point_change_kJ_per_mol": -7.6}], "vapour_pressure_over_the_crystal": {"°C": [25, 200, 250, 300], "log10_Pa": {"r²SCAN-D4": [-8.3, 1.4, 3.0, 4.3], "r²SCAN+rVV10": [-12.7, -1.0, 0.8, 2.4], "PBE0-D4": [-7.1, 2.0, 3.6, 4.8]}, "K_at_which_it_is_133_Pa_(1_Torr)": {"rev-vdW-DF2": 532, "r²SCAN-D4": 495, "r²SCAN+rVV10": 564, "PBE0-D4": 476, "range": "88 K, 17% of their mean size"}, "share_of_the_molecules_there": {"Y2(OtBu)2(C5H5)4": {"rev-vdW-DF2": 0.017, "r²SCAN-D4": 0.34, "r²SCAN+rVV10": 0.048, "PBE0-D4": 0.48}, "YC14H19O (the monomer)": {"rev-vdW-DF2": 0.98, "r²SCAN-D4": 0.66, "r²SCAN+rVV10": 0.95, "PBE0-D4": 0.52}}}, "parts_of_the_first_static_energy_kJ_per_mol": {"parting_the_rigid_molecules_in_rev-vdW-DF2": 176.0, "their_relaxing_in_the_gas_in_rev-vdW-DF2": -3.8, "the_D4_term_of_r²SCAN-D4": 98.4, "the_D4_term_of_PBE0-D4": 154.9}, "in_rev-vdW-DF2": {"mean_bonds_Å": {"relaxed_crystal": {"Y–O": 2.272, "Y–C": 2.689, "Y to Y (bridged, and perhaps no bond)": 3.507}, "gas": {"Y–O": 2.282, "Y–C": 2.69, "Y to Y (bridged, and perhaps no bond)": 3.528}}, "crystal": {"density_g_per_cm3": 1.547, "short_contacts_between_molecules_Å": {"C···H": 2.68, "C···C": 3.29, "H···H": 2.22}, "lowest_optical_modes_at_Γ_cm-1": "17 27 33 35 46 48 53 54 57 58 59 61", "space_group": "P2_1/c", "hall_symbol": "-P 2ybc", "cell_Å_and_degrees": [8.301, 15.664, 11.494, 90.0, 122.932, 90.0], "fractional_sites": "Y 0.5879 0.9644 0.1690; O 0.3636 0.9305 0.9458; C 0.3277 0.7814 0.8641; C 0.0554 0.8841 0.7453; C 0.1662 0.8304 0.9820; C 0.2314 0.8579 0.8859; C 0.7056 0.8002 0.2267; C 0.7972 0.8427 0.3562; C 0.7853 0.8316 0.1524; C 0.9304 0.9018 0.3609; C 0.9239 0.8941 0.2350; C 0.5768 0.9963 0.3949; C 0.5700 0.0783 0.3404; C 0.4055 0.9524 0.2984; C 0.3924 0.0857 0.2104; C 0.2910 0.0084 0.1849; H 0.2209 0.7298 0.8140; H 0.4489 0.7568 0.9629; H 0.3786 0.7980 0.7965; H 0.9755 0.9359 0.7566; H 0.9577 0.8292 0.6978; H 0.0979 0.9045 0.6737; H 0.2904 0.8165 0.0872; H 0.0787 0.7719 0.9414; H 0.0778 0.8798 0.9890; H 0.5986 0.7498 0.1924; H 0.7691 0.8324 0.4373; H 0.7471 0.8110 0.0501; H 0.0240 0.9444 0.4466; H 0.0111 0.9297 0.2075; H 0.6912 0.9719 0.4952; H 0.6795 0.1276 0.3921; H 0.3670 0.8883 0.3116; H 0.3415 0.1410 0.1424; H 0.1509 0.9943 0.0928"}, "gas": {"Y2(OtBu)2(C5H5)4": {"search": "The learned potential OrbMol-v2 relaxed 24 shaken starts, with any groups turned, and no other isomer tried. DFT relaxed the shape that it has in the crystal's start, and the potential's lowest. They ended within 0.3 kJ/mol.", "ligand_atoms_at_bonding_distance": "Y has 10 C and 2 O (×2)", "dipole_D": 0.0, "symmetry_within_0.3_Å": {"symmetry_number": 2}, "lowest_modes_cm-1": "40 43 44 54 55 71 72 86 86 98 100 118", "structure_Å": "Y -1.218 0.936 -0.868; Y 1.218 -0.936 0.868; O 1.042 0.629 -0.785; O -1.042 -0.629 0.785; C 2.318 0.348 -2.879; C 3.396 1.293 -0.839; C 1.674 2.615 -2.065; C -2.318 -0.348 2.879; C -3.396 -1.293 0.839; C -1.674 -2.615 2.065; C 2.086 1.206 -1.628; C -2.086 -1.206 1.628; C -1.286 0.706 -3.558; C -2.594 1.088 -3.175; C -1.059 -0.614 -3.082; C -3.168 0.021 -2.437; C -2.217 -1.036 -2.393; C -2.833 3.080 -0.692; C -2.874 2.490 0.594; C -1.524 3.582 -0.906; C -1.595 2.652 1.191; C -0.763 3.325 0.270; C 2.833 -3.080 0.692; C 2.874 -2.490 -0.594; C 1.524 -3.582 0.906; C 1.595 -2.652 -1.191; C 0.763 -3.325 -0.270; C 1.286 -0.706 3.558; C 2.594 -1.088 3.175; C 1.059 0.614 3.082; C 3.168 -0.021 2.437; C 2.217 1.036 2.393; H 3.108 0.804 -3.496; H 1.410 0.281 -3.490; H 2.642 -0.665 -2.613; H 3.298 1.967 0.022; H 4.203 1.675 -1.484; H 3.705 0.299 -0.476; H 0.714 2.596 -2.606; H 2.430 3.036 -2.747; H 1.579 3.288 -1.203; H -3.108 -0.804 3.496; H -1.410 -0.281 3.490; H -2.642 0.665 2.613; H -3.298 -1.967 -0.022; H -4.203 -1.675 1.484; H -3.705 -0.299 0.476; H -0.714 -2.596 2.606; H -2.430 -3.036 2.747; H -1.579 -3.288 1.203; H -0.600 1.302 -4.158; H -3.074 2.034 -3.413; H -0.162 -1.206 -3.231; H -4.172 0.003 -2.015; H -2.351 -2.010 -1.928; H -3.665 3.142 -1.389; H -3.751 2.039 1.059; H -1.177 4.106 -1.795; H -1.304 2.332 2.187; H 0.272 3.607 0.447; H 3.665 -3.142 1.389; H 3.751 -2.039 -1.059; H 1.177 -4.106 1.795; H 1.304 -2.332 -2.187; H -0.272 -3.607 -0.447; H 0.600 -1.302 4.158; H 3.074 -2.034 3.413; H 0.162 1.206 3.231; H 4.172 -0.003 2.015; H 2.351 2.010 1.928"}, "YC14H19O (the monomer)": {"search": "The learned potential OrbMol-v2 relaxed 32 shaken starts, with its groups turned and its ligands swung about the metal. DFT relaxed the shape that it has in the crystal's start, and the potential's lowest. They ended within 0.3 kJ/mol. One ring was then turned halfway to its next atom and it was relaxed again, which gained under 0.3 kJ/mol, if anything.", "net_unpaired_electrons": 0, "ligand_atoms_at_bonding_distance": "Y has 10 C and 1 O", "dipole_D": 0.25, "symmetry_within_0.3_Å_with_its_nearly_free_rotors_taken_as_round": {"symmetry_number": 2}, "lowest_modes_cm-1": "8i 8 23 27 36 88 98 128 212 219 221 228", "structure_Å": "Y 0.241 -0.251 0.241; O -0.924 0.961 -0.886; C -3.128 1.186 -1.808; C -1.079 1.937 -3.067; C -1.815 3.181 -1.006; C -1.730 1.807 -1.683; C -1.886 -1.668 0.929; C -1.006 -1.737 2.047; C -1.287 -2.372 -0.141; C 0.125 -2.506 1.670; C -0.037 -2.885 0.313; C 2.355 0.237 1.769; C 2.836 -0.592 0.726; C 1.985 1.490 1.198; C 2.755 0.142 -0.490; C 2.246 1.433 -0.193; H -3.792 1.807 -2.430; H -3.584 1.079 -0.812; H -3.056 0.186 -2.265; H -0.067 2.360 -2.969; H -1.669 2.589 -3.730; H -0.996 0.945 -3.538; H -2.259 3.079 -0.003; H -2.432 3.881 -1.590; H -0.807 3.610 -0.897; H -2.844 -1.151 0.897; H -1.191 -1.314 3.034; H -1.711 -2.501 -1.136; H 0.974 -2.750 2.306; H 0.653 -3.498 -0.267; H 2.299 -0.027 2.824; H 3.205 -1.610 0.835; H 1.597 2.352 1.740; H 3.070 -0.211 -1.472; H 2.058 2.228 -0.912"}}}, "doubts": ["Some of these results are doubtful; see the notes after them."], "notes_on_the_results": {"doubts": ["Free YC14H19O (the monomer) has 2 modes under 15 cm⁻¹ in size. Unless it's only a group's turning, such a mode swings too far in the harmonic model, and each may overstate the pressure two to four times."]}, "run_times": ["r²SCAN single point on a molecule, to choose its spin, in VASP (70 atoms): 68 s on 32 vCPUs (Intel Xeon).", "rev-vdW-DF2 relaxation of a crystal and its cell in VASP (140 atoms): 2,130 s on 16 vCPUs (AMD EPYC).", "rev-vdW-DF2 force constants of a crystal by finite differences in VASP, 10 runs (280 atoms): 2,022 to 5,061 s each on 32 vCPUs (AMD EPYC, Intel Xeon).", "phonons and free energies from the force constants, in Phonopy (140 atoms): 4 s on 4 vCPUs (Intel Xeon).", "single points on a crystal, up to r²SCAN+rVV10, in VASP (140 atoms): 571 s on 16 vCPUs (AMD EPYC).", "single points on a crystal, up to PBE0, in VASP (140 atoms): 4,298 s on 16 vCPUs (AMD EPYC).", "rev-vdW-DF2 single point on a molecule in its crystal's shape, in VASP (70 atoms): 240 s on 32 vCPUs (AMD EPYC).", "a search of a molecule's shapes, with the learned potential OrbMol-v2, 3 runs (35 to 70 atoms): 158 to 473 s each on 8 vCPUs (AMD EPYC, Intel Xeon).", "rev-vdW-DF2 relaxation of a molecule in VASP, 2 runs (70 atoms): 888 to 1,190 s each on 32 vCPUs (AMD EPYC).", "rev-vdW-DF2 force constants of a molecule by finite differences in VASP, 5 runs (70 atoms): 803 to 1,241 s each on 32 vCPUs (AMD EPYC).", "single points on a molecule, up to r²SCAN+rVV10, in VASP (70 atoms): 564 s on 32 vCPUs (AMD EPYC).", "single points on a molecule, up to PBE0, in VASP (70 atoms): 799 s on 32 vCPUs (AMD EPYC).", "r²SCAN single point on a molecule, to choose its spin, in VASP (35 atoms): 76 s on 16 vCPUs (Intel Xeon).", "rev-vdW-DF2 relaxation of a molecule in VASP, 3 runs (35 atoms): 760 to 1,506 s each on 16 vCPUs (AMD EPYC).", "rev-vdW-DF2 force constants of a molecule by finite differences in VASP, 5 runs (35 atoms): 1,643 to 1,994 s each on 16 vCPUs (AMD EPYC).", "single points on a molecule, up to r²SCAN+rVV10, in VASP (35 atoms): 311 s on 16 vCPUs (AMD EPYC).", "single points on a molecule, up to PBE0, in VASP (35 atoms): 293 s on 16 vCPUs (AMD EPYC)."]}